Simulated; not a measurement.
{"formula": "LiTaO3", "space_group": "R-3", "property": "refractive index and optical absorption", "method": {"name": "r²SCAN by independent particles, moved to HSE06's gap, without excitons, local fields, phonons or spin–orbit coupling", "program": "dft", "known_error": "In our tests on 54 crystals with direct gaps over 1.2 eV, it missed the refractive index measured below the gap by 3% on average, while Abbe numbers were about a quarter too high, and absorption near the edge was often only half the measured."}, "notes": ["The onsets share the error of HSE06's gap. In our tests on 35 oxides of early transition metals to which it gave over 4 eV, HSE06's gap was always wider than the measured one, mostly an edge of absorption, by 1.0 eV on average.", "Coordinates of k are in the reciprocal axes of the conventional cell.", "The remaining notes are on the crystal's structure and ground state.", "In a wide-gap oxide of Ti, V, Nb, Ta, Mo or W, the gap in r²SCAN is typically 0 to 15% below the measured edge of absorption, by our tests."], "values": {"refractive_index_at_long_wavelengths": 1.97, "electronic_permittivity": 3.9, "refractive_index_at_589_nm": 2.01, "refractive_index_at_589_nm_by_polarisation": {"across c": 2.07, "along c": 1.88}, "birefringence_at_long_wavelengths": 0.174, "birefringence_at_589_nm": 0.188, "abbe_number": 39, "onset_of_direct_absorption_at_1_per_μm_eV": 6.2, "onset_above_band_gap_eV": 0.1, "onset_of_direct_absorption_at_10_per_μm_eV": 6.32, "direct_absorption_at_589_nm_per_μm": 0, "efficiency_of_an_ideal_solar_cell_0.5_μm_thick_by_direct_absorption_percent": 0.0}, "measured": ["Measured on LiTaO3 (R3c): electronic permittivity 4.53 (single crystal, along c, 300 K, infrared reflectivity fit).", "Measured on LiTaO3 (R3c): electronic permittivity 4.5 (single crystal, in the basal plane, 300 K, infrared reflectivity fit).", "Measured on LiTaO3 (R3c): electronic permittivity 4.73 (single crystal, at 500 nm, in the basal plane, square of index near 500 nm, not long-wavelength limit).", "Measured on LiTaO3 (R3c): refractive index 2.18 (at 633 nm, zero field).", "Measured on LiTaO3 (R3c): refractive index 2.18 (single crystal, in the basal plane, ordinary index).", "Measured on LiTaO3 (R3c): refractive index 2.18 (at 630 nm, along c, 298 K).", "Measured on LiTaO3 (R3c): refractive index 2.18 (single crystal, at 633 nm, listed as n0).", "Measured on LiTaO3 (R3c): refractive index 2.1115 (at 2000 nm, along c, minimum deviation in a prism).", "Measured on LiTaO3 (R3c): refractive index 2.176 (single crystal, n0).", "Measured on LiTaO3 (trigonal, R3c): refractive index 2.175 (at 589 nm, in the basal plane).", "Measured on LiTaO3 (R3c): refractive index 2.18 (at 550 nm, along c, 300 K).", "Measured on LiTaO3 (R3c): size of the birefringence 0.006 (single crystal, at 589 nm).", "Measured on LiTaO3 (R3c): size of the birefringence 0.002 (stoichiometric, negative sign)."], "structure": {"cell": {"a": 5.213, "c": 14.243}, "sites": [["Li", "6c", 0, 0, 0.1414], ["Ta", "6c", 0, 0, 0.3522], ["O", "18f", 0.0162, 0.3794, 0.9226]], "relaxed_in": "r²SCAN", "starting_structure": "a calculated one from the Open Quantum Materials Database"}, "ground_state": {"method": "r²SCAN", "program": "dft", "energy_above_hull_meV_per_atom": 53, "magnetic_order": "none"}, "notes_on_the_results": {"notes": ["Every transition is moved up by 1.11 eV, which makes the least direct gap 6.13 eV, as in HSE06. The band gap in HSE06 is 6.10 eV, and without phonons nothing is absorbed between the two.", "The transition across r²SCAN's least direct gap, at a point near k = (0.49, −0.48, 0.29), is weak: its Kane energy 2|p|²/m is 0.04 eV, as a mean over polarisations (0.05 across c and 0.01 along c). The first transition at that point whose mean Kane energy is 1 eV or more lies 0.29 eV higher.", "The polarisations' onsets lie close together: their spread, from where one reaches 1 per μm to where all do, is 0.01 eV.", "Up to 13 eV, the mean ε₂, smoothed by 0.1 eV, has peaks of 6.3 at 6.7 eV, 6.0 at 7.5 eV and 7.1 at 11.7 eV.", "The remaining notes are on the crystal's structure and ground state.", "The crystal lies 53 meV per atom above another structure of this formula, a measured one (COD 2101846) in space group R3c."]}, "run_times": {"this_property": ["HSE06 single point with band energies (10 atoms, 4×4×4 k-mesh, bands at 3 k-points): 11 s on 16 vCPUs (AMD EPYC).", "r²SCAN single point with independent-particle optics (10 atoms, 162 k-points, 81-point k-mesh for the optics, 71 bands, k·p interpolation between the k-points): 32 s on 4 vCPUs (AMD EPYC).", "r²SCAN single point with independent-particle optics (10 atoms, 162 k-points, 1 k-point for the optics, 28 empty bands): 9 s on 4 vCPUs (AMD EPYC).", "Together these used 5.7 vCPU-minutes."]}}